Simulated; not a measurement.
{"formula": "La2Zn4Ga3Si", "space_group": "P-4m2", "property": "orbital make-up of the electronic states", "method": {"name": "r²SCAN, with Löwdin's projections of the states", "program": "our DFT code", "known_error": "In our tests on 61 crystals, our DFT code and VASP agreed within 0.05 eV on a centre and 1 point on a share nine times in ten, but another choice of orbitals often changes a share by 10 to 60% of itself, and typically moves a centre by 0.1 eV, or by 0.3 for an early metal's d and 0.7 for a metal's p."}, "notes": ["Our DFT code projects the states on free atoms' orbitals, made orthogonal by Löwdin's method, and our own script averages over energy, so counts and shares are approximate.", "A shell's centre is the mean energy of the middle 80% of its filled states, over all its element's atoms, and its marks are the means around their 10% and 90% points. Its count includes its share of the bonds, so a formally empty shell has one too.", "In our tests against measurement (in arXiv:1505.05245 and arXiv:2007.11150), r²SCAN put the d states of Zn and Cd 1.6 to 3.2 eV too high.", "Energies are from the Fermi level, and states are counted down to −12 eV, or −17 for La 5d, Zn 3d, Ga 4s, Ga 4p and Si 3p. A shell may have gaps between its marks, so its centre is a mean and needn't be a level. Weight in a distant band can pull a mark far out, and the centre too.", "Densities of states are of both spins, and are converged to about 5%, except beside narrow peaks and in dips. Those at the Fermi level are averaged over about 0.1 eV, so beside a steep edge they take in its tail.", "The rest of the states lies in shells that aren't named, such as most elements' outer s, or in no orbital, as between the atoms. Most metals' empty p shells aren't projected on, so their neighbours' counts and shares take in part of that weight.", "The d shell of La is wide enough to take in part of the neighbours' states, so its weight in the filled states and at the Fermi level can be too high.", "The f shell of La is empty in the free atom, so its count is mixed in from other states, and its weight in the filled states and at the Fermi level depends much on the projection."], "values": {"filled_shells": {"La 5d": {"electrons_per_atom": 2.4, "centre_eV": -2.52, "lower_mark_eV": -7.3, "upper_mark_eV": -0.5}, "La 4f": {"electrons_per_atom": 0.2, "centre_eV": -1.64, "lower_mark_eV": -5.2, "upper_mark_eV": -0.2}, "Zn 3d": {"electrons_per_atom": 9.9, "centre_eV": -7.67, "lower_mark_eV": -8.1, "upper_mark_eV": -7.2}, "Ga 4s": {"electrons_per_atom": 1.4, "centre_eV": -6.54, "lower_mark_eV": -9.1, "upper_mark_eV": -2.5}, "Ga 4p": {"electrons_per_atom": 2.8, "centre_eV": -2.69, "lower_mark_eV": -7.0, "upper_mark_eV": -0.7}, "Si 3p": {"electrons_per_atom": 3.1, "centre_eV": -3.34, "lower_mark_eV": -7.5, "upper_mark_eV": -1.0}}, "states_at_the_fermi_level_per_eV_per_atom": 0.3, "mean_states_per_eV_per_atom_in_ranges_from_the_fermi_level": {"−1.5 to 0 eV": 0.44, "−0.3 to 0 eV": 0.26, "0 to 0.3 eV": 0.24, "0 to 1.5 eV": 0.35}, "shares_at_the_fermi_level_percent": {"Ga 4p": 33, "La 5d": 31, "Si 3p": 8, "La 4f": 8, "Ga 4s": 4, "Zn 3d": 2, "the rest": 15}, "states_at_the_fermi_level_per_eV_per_atom_of_its_element": {"La 5d": 0.46, "La 4f": 0.12, "Zn 3d": 0.013, "Ga 4s": 0.035, "Ga 4p": 0.33, "Si 3p": 0.25}}, "structure": {"cell": {"a": 4.313, "c": 10.373}, "sites": [["La", "2g", 0, 0.5, 0.2523], ["Zn", "1a", 0, 0, 0], ["Zn", "1b", 0.5, 0.5, 0], ["Zn", "2g", 0, 0.5, 0.6291], ["Ga", "1c", 0.5, 0.5, 0.5], ["Ga", "2g", 0, 0.5, 0.8672], ["Si", "1d", 0, 0, 0.5]], "relaxed_in": "r²SCAN", "starting_structure": "a calculated one from the Alexandria database"}, "ground_state": {"method": "r²SCAN", "program": "our DFT code", "energy_above_hull_meV_per_atom": 32, "magnetic_order": "none"}, "notes_on_the_results": {"notes": ["Within 1.5 eV of the Fermi level the density of states, per eV and atom and averaged over about 0.1 eV, is highest (0.77) at the upper end of that range. Within 1.5 eV of the Fermi level it is lowest (0.16) at +0.30 eV."]}, "run_times": {"this_property": ["Our DFT code, r²SCAN single point with density of states (10 atoms, 256 k-points, 1,575-point k-mesh for the density of states): 24 s on 16 vCPUs (AMD EPYC)."]}}